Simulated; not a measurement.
{"material": "amorphous SiO₂/largely crystalline HfO₂ with an oxide layer of 75% Zr and 25% Pb", "family": "dipole layers between amorphous silica and largely crystalline hafnia", "design": {"dopant": "Zr", "codopant": "Pb", "share": 25}, "added_cations_1e14_per_cm2": {"Pb": 1.81, "Zr": 5.44}, "method": "Learned potentials made this structure. NEP89 quenched the two films, and PET-MAD relaxed them, and then, with every mass set to 25 u, melted the middle of the stack at 5000 K, held it at 3200 K for 4.5 ps, cooled it to 1400 K in 9 ps and then to 100 K, and relaxed it. r²SCAN at 500 eV (PAW, Γ point, dipole correction) then relaxed it for up to 12 steps, towards 0.12 eV/Å. Atoms tagged 0 stayed where the potentials put them, and those tagged 2 moved as one body. The undoped stacks' and crystalline oxides' values were calculated beforehand in the DFT code, with the same PAW files. A threshold shift is the vacuum step of a blank, which is the same stack with a layer of HfO₂, less this stack's.", "check_against_measurements": "This method missed its check: for six elements, differences between mean shifts were 0.32 V off, where 0.25 was allowed and predicting no change gives 0.44. That supports a large change's direction, and not its size. The other quantities are unchecked. No measured shift was compared for Pb. No measured shift was compared for Zr.", "limits": "There is no silicon channel, gate metal or fixed charge, and the layer was put at the interface by hand. The potentials have no explicit long-range electrostatics. PET-MAD's energies favour large dipoles more than r²SCAN's do, so it probably exaggerates differences between layers. The slab's free faces can set its gap. The melt's height is fixed by an assumed volume for each oxide, which the added thickness mostly repeats.", "note": "This is one small glass. Its step scatters from glass to glass by 0.6 to 1.2 V, depending on the layer, so only the mean of many is a prediction. A state's shares are as the DFT code divides it among the atoms, and another division would give other shares.", "zero_of_the_shifts": "The blank only adds HfO₂ to HfO₂, which should shift nothing, yet its vacuum step lies 0.26 ± 0.05 V from that of the stack with no layer, for an unknown cause. So the zero of these shifts is unsure by about that much, and those from the blank were mostly more negative than the measured ones. This layer's mean shift is negative from the blank and positive from the stack with no layer, so the calculation doesn't show which way it moves a threshold.", "threshold_shift_of_all_cells_V": {"mean": -0.246, "standard_error": 0.059, "cells": 128, "mean_from_the_stack_with_no_layer": 0.019}, "r2SCAN": {"vacuum_step_hafnia_less_silica_eV": -2.287, "slab_gap_eV": 3.871, "highest_filled_state_shares": {"O": 0.86, "Si": 0.0, "Hf": 0.04, "Zr": 0.01, "Pb": 0.09}, "lowest_empty_state_shares": {"O": 0.39, "Si": 0.01, "Hf": 0.07, "Zr": 0.05, "Pb": 0.48}, "threshold_shift_V": 0.642, "largest_force_left_eV_per_angstrom": 0.091, "dopants": {"Pb": {"effective_coordination_number": 3.22, "oxygen_bond_angstrom": 2.363, "share_of_its_oxygens_on_Si": 0.57, "share_of_its_oxygens_on_Hf": 0.57}, "Zr": {"effective_coordination_number": 4.59, "oxygen_bond_angstrom": 2.049, "share_of_its_oxygens_on_Si": 0.33, "share_of_its_oxygens_on_Hf": 0.67}}, "Si_O_Si_bridges": 41, "oxygens_on_one_Si": 14, "O_O_bonds": 0}, "structure_from_the_learned_potentials": {"cell_angstrom": [10.5, 10.5, 29.0], "elements": "O Si Si O O Si Si O O Si O O Si O O O O O Si O O O O O O O O O Si O O Si O O O Si Si O O O Si O O O Si O O Si O O Si Si Si O Si O O O O Si O O Si Si Si O Si Si O O O O O O Hf O Hf Hf O O O O Hf Hf O Hf O O O O O O Hf Hf O O Hf Hf O O Hf O O Hf Hf O O O O Hf Hf O O Hf O O Hf O O O O O Hf O O Hf O Hf O Hf O O O O Hf O O O Hf O O O O Hf Zr O O O Pb Zr Zr O Zr O O O O O O Pb O O Zr Zr O O", "tags": "0111010000010110100011110101010100000000111101111010001110010101110110011122112221212211122212112211221222211112112111221212121112222212112211211111111111111111111111", "positions_angstrom": [[0.079, 10.281, 7.586], [6.525, 0.588, 15.288], [6.008, 4.085, 11.587], [0.967, 3.34, 9.708], [1.404, 2.57, 7.382], [6.735, 3.086, 9.028], [5.028, 10.358, 6.951], [2.867, 2.865, 5.272], [10.083, 4.404, 7.606], [9.795, 4.608, 5.995], [2.537, 8.238, 8.355], [8.206, 2.918, 9.704], [1.362, 2.436, 5.761], [9.058, 9.799, 12.218], [3.646, 0.801, 10.435], [9.0, 10.304, 5.427], [7.092, 8.193, 11.534], [5.268, 10.115, 8.53], [1.043, 3.939, 8.182], [8.203, 4.44, 5.643], [8.548, 9.488, 9.542], [4.123, 8.764, 11.056], [9.84, 2.672, 11.672], [1.062, 8.999, 10.155], [4.459, 1.349, 6.647], [9.057, 8.712, 14.799], [0.972, 0.906, 5.371], [5.243, 2.757, 12.106], [0.024, 10.211, 5.949], [9.446, 5.036, 10.737], [4.045, 9.175, 6.418], [3.599, 5.339, 11.204], [6.815, 3.069, 7.426], [0.403, 8.743, 5.428], [2.076, 5.134, 7.787], [9.358, 0.05, 8.639], [3.682, 5.298, 8.009], [0.218, 3.483, 5.234], [10.279, 6.094, 5.545], [7.656, 1.917, 5.308], [1.917, 6.91, 12.995], [1.54, 1.354, 11.616], [0.285, 5.724, 17.747], [2.855, 6.672, 11.695], [0.621, 7.326, 6.168], [3.839, 5.423, 9.61], [3.198, 5.1, 16.534], [5.163, 0.568, 9.858], [6.128, 0.16, 11.073], [2.228, 7.192, 5.957], [0.448, 2.057, 10.607], [4.264, 2.882, 6.118], [7.805, 0.562, 6.172], [8.265, 0.832, 7.717], [8.775, 9.986, 13.803], [7.54, 3.966, 12.141], [6.183, 4.314, 9.96], [6.435, 10.212, 6.168], [4.238, 3.925, 7.376], [10.353, 6.296, 11.061], [4.31, 6.599, 7.256], [0.993, 6.416, 9.917], [3.308, 7.849, 6.966], [8.715, 3.662, 11.054], [1.144, 7.798, 9.047], [10.166, 0.996, 9.697], [7.058, 3.302, 5.856], [8.488, 8.816, 11.028], [4.895, 8.024, 13.93], [5.545, 3.432, 5.239], [0.199, 7.421, 7.752], [6.711, 2.155, 15.135], [5.398, 2.95, 17.511], [9.33, 4.43, 19.879], [4.137, 3.793, 22.24], [0.256, 3.795, 23.715], [0.176, 9.174, 19.557], [0.713, 5.56, 19.738], [5.553, 5.548, 21.757], [3.023, 5.542, 21.952], [2.697, 0.291, 23.763], [9.427, 7.556, 10.89], [6.801, 2.042, 23.341], [9.776, 3.9, 17.659], [8.274, 5.543, 21.953], [6.802, 9.041, 23.341], [5.908, 5.143, 15.397], [7.785, 8.878, 18.51], [2.997, 1.747, 18.014], [7.946, 7.291, 23.764], [5.506, 3.796, 23.712], [5.55, 2.045, 21.755], [2.198, 2.145, 19.923], [1.552, 9.04, 23.342], [7.426, 10.452, 16.483], [1.746, 8.592, 18.316], [1.552, 5.541, 23.343], [4.139, 7.293, 22.242], [3.805, 3.416, 20.129], [9.852, 0.52, 14.491], [1.552, 2.042, 23.341], [0.256, 0.295, 23.714], [8.504, 2.345, 17.857], [9.389, 3.792, 22.241], [9.388, 7.294, 22.241], [0.255, 7.297, 23.717], [0.301, 2.046, 21.757], [2.012, 8.543, 13.294], [10.039, 9.92, 17.648], [6.899, 3.743, 16.368], [5.365, 2.269, 19.423], [3.024, 9.042, 21.953], [2.859, 3.98, 11.691], [3.554, 9.411, 14.784], [7.947, 0.291, 23.763], [0.841, 7.675, 15.927], [5.585, 9.172, 12.248], [6.603, 3.652, 20.022], [2.697, 7.289, 23.765], [3.023, 2.044, 21.951], [1.051, 3.554, 19.208], [8.274, 9.043, 21.952], [3.036, 10.152, 18.285], [2.698, 3.792, 23.766], [0.913, 3.11, 16.496], [9.388, 0.293, 22.239], [1.575, 0.196, 19.684], [6.144, 8.998, 19.65], [9.97, 7.298, 20.09], [4.137, 0.293, 22.24], [5.505, 0.297, 23.713], [0.303, 5.547, 21.758], [8.274, 2.044, 21.951], [5.505, 7.296, 23.716], [2.07, 6.748, 17.26], [0.302, 9.046, 21.757], [5.649, 1.978, 9.31], [3.712, 0.065, 13.061], [6.802, 5.541, 23.342], [5.552, 9.046, 21.758], [2.415, 6.297, 19.198], [3.097, 2.631, 14.498], [7.948, 3.791, 23.765], [8.316, 0.458, 18.35], [0.293, 9.487, 15.871], [2.256, 10.224, 16.148], [7.131, 10.319, 13.902], [4.66, 9.042, 18.412], [10.332, 2.936, 14.382], [3.396, 2.216, 12.496], [2.501, 9.79, 11.326], [8.915, 3.925, 15.79], [7.436, 5.329, 19.743], [4.048, 0.603, 20.071], [6.397, 7.065, 19.839], [7.806, 5.053, 17.786], [9.384, 0.145, 20.093], [2.561, 5.971, 14.124], [3.626, 7.725, 16.148], [7.406, 8.067, 16.463], [5.065, 5.352, 12.018], [6.621, 0.591, 19.411], [2.904, 3.105, 16.418], [4.338, 6.257, 14.966], [0.455, 6.325, 12.574], [5.024, 0.025, 15.501]]}, "structure_after_r2SCAN": {"cell_angstrom": [10.5, 10.5, 29.0], "elements": "O Si Si O O Si Si O O Si O O Si O O O O O Si O O O O O O O O O Si O O Si O O O Si Si O O O Si O O O Si O O Si O O Si Si Si O Si O O O O Si O O Si Si Si O Si Si O O O O O O Hf O Hf Hf O O O O Hf Hf O Hf O O O O O O Hf Hf O O Hf Hf O O Hf O O Hf Hf O O O O Hf Hf O O Hf O O Hf O O O O O Hf O O Hf O Hf O Hf O O O O Hf O O O Hf O O O O Hf Zr O O O Pb Zr Zr O Zr O O O O O O Pb O O Zr Zr O O", "tags": "0111010000010110100011110101010100000000111101111010001110010101110110011122112221212211122212112211221222211112112111221212121112222212112211211111111111111111111111", "positions_angstrom": [[0.079, 10.281, 7.586], [6.475, 0.536, 15.059], [5.992, 4.14, 11.551], [0.955, 3.323, 9.703], [1.404, 2.57, 7.382], [6.683, 3.098, 9.018], [5.028, 10.358, 6.951], [2.867, 2.865, 5.272], [10.083, 4.404, 7.606], [9.795, 4.608, 5.995], [2.537, 8.238, 8.355], [8.112, 2.832, 9.744], [1.362, 2.436, 5.761], [9.05, 9.625, 12.081], [3.589, 0.831, 10.374], [9.0, 10.304, 5.427], [7.007, 8.137, 11.371], [5.268, 10.115, 8.53], [1.043, 3.939, 8.182], [8.203, 4.44, 5.643], [8.499, 9.471, 9.451], [4.055, 8.776, 10.931], [9.786, 2.631, 11.664], [0.991, 8.952, 10.142], [4.459, 1.349, 6.647], [8.97, 8.628, 14.648], [0.972, 0.906, 5.371], [5.24, 2.794, 12.014], [0.024, 10.211, 5.949], [9.459, 4.936, 10.654], [4.045, 9.175, 6.418], [3.548, 5.353, 11.184], [6.815, 3.069, 7.426], [0.403, 8.743, 5.428], [2.076, 5.134, 7.787], [9.358, 0.05, 8.639], [3.682, 5.298, 8.009], [0.218, 3.483, 5.234], [10.279, 6.094, 5.545], [7.656, 1.917, 5.308], [1.796, 6.933, 12.924], [1.506, 1.357, 11.598], [0.164, 5.666, 17.471], [2.8, 6.684, 11.672], [0.621, 7.326, 6.168], [3.84, 5.436, 9.606], [3.194, 5.073, 16.344], [5.114, 0.609, 9.813], [6.069, 0.198, 11.034], [2.228, 7.192, 5.957], [0.417, 2.055, 10.596], [4.264, 2.882, 6.118], [7.805, 0.562, 6.172], [8.265, 0.832, 7.717], [8.722, 9.887, 13.637], [7.516, 4.033, 12.125], [6.187, 4.369, 9.927], [6.435, 10.212, 6.168], [4.238, 3.925, 7.376], [10.292, 6.251, 10.94], [4.31, 6.599, 7.256], [1.005, 6.366, 9.876], [3.308, 7.849, 6.966], [8.663, 3.624, 11.044], [1.143, 7.77, 9.034], [10.149, 0.973, 9.712], [7.058, 3.302, 5.856], [8.424, 8.707, 10.876], [4.862, 7.998, 13.78], [5.545, 3.432, 5.239], [0.199, 7.421, 7.752], [6.662, 2.097, 14.88], [5.171, 2.935, 17.139], [9.168, 4.377, 19.597], [3.96, 3.745, 21.954], [0.078, 3.748, 23.429], [-0.013, 9.135, 19.269], [0.545, 5.541, 19.464], [5.376, 5.5, 21.472], [2.846, 5.494, 21.666], [2.52, 0.243, 23.477], [9.291, 7.417, 10.604], [6.624, 1.994, 23.055], [9.74, 3.823, 17.366], [8.098, 5.495, 21.667], [6.625, 8.993, 23.055], [5.853, 5.079, 15.12], [7.685, 8.868, 18.283], [2.944, 1.679, 17.849], [7.77, 7.243, 23.479], [5.329, 3.748, 23.427], [5.373, 1.998, 21.469], [2.003, 2.085, 19.683], [1.375, 8.992, 23.056], [7.385, 10.404, 16.235], [1.576, 8.531, 18.07], [1.375, 5.494, 23.057], [3.962, 7.245, 21.956], [3.624, 3.362, 19.86], [9.812, 0.423, 14.294], [1.375, 1.994, 23.055], [0.079, 0.247, 23.428], [8.324, 2.354, 17.558], [9.212, 3.745, 21.955], [9.211, 7.246, 21.955], [0.078, 7.249, 23.431], [0.124, 1.998, 21.471], [1.929, 8.564, 13.218], [9.908, 9.93, 17.398], [6.855, 3.693, 16.096], [5.136, 2.205, 19.086], [2.847, 8.994, 21.667], [2.817, 3.993, 11.659], [3.506, 9.369, 14.645], [7.77, 0.243, 23.478], [0.749, 7.614, 15.695], [5.536, 9.141, 12.114], [6.389, 3.592, 19.63], [2.52, 7.241, 23.479], [2.846, 1.996, 21.666], [0.894, 3.516, 18.989], [8.097, 8.995, 21.667], [2.894, 10.07, 18.08], [2.521, 3.744, 23.48], [0.94, 3.064, 16.349], [9.21, 0.245, 21.954], [1.399, 0.148, 19.429], [6.02, 8.955, 19.393], [9.8, 7.255, 19.804], [3.96, 0.245, 21.954], [5.328, 0.249, 23.428], [0.126, 5.499, 21.472], [8.097, 1.996, 21.665], [5.328, 7.248, 23.43], [1.99, 6.676, 17.002], [0.125, 8.998, 21.471], [5.543, 2.038, 9.267], [3.678, 0.038, 12.941], [6.625, 5.494, 23.056], [5.375, 8.998, 21.472], [2.268, 6.25, 18.954], [3.105, 2.604, 14.351], [7.771, 3.744, 23.479], [8.169, 0.465, 18.083], [0.237, 9.436, 15.668], [2.195, 10.186, 15.982], [7.079, 10.24, 13.693], [4.508, 8.942, 18.2], [10.45, 2.844, 14.223], [3.406, 2.195, 12.374], [2.448, 9.798, 11.252], [8.896, 3.842, 15.507], [7.283, 5.26, 19.424], [3.889, 0.508, 19.841], [6.318, 7.03, 19.574], [7.677, 5.063, 17.468], [9.215, 0.127, 19.831], [2.408, 5.967, 14.049], [3.551, 7.67, 15.94], [7.334, 7.968, 16.247], [5.015, 5.382, 12.017], [6.434, 0.565, 19.083], [3.012, 3.077, 16.262], [4.282, 6.204, 14.726], [0.328, 6.41, 12.47], [4.98, -0.008, 15.328]]}, "run_times": ["melt and quench of 2 cells with the learned potential PET-MAD, 64 runs (166 atoms): 2,293 to 5,320 s each on 4 vCPUs (AMD EPYC, Intel Xeon).", "r²SCAN relaxation, 128 runs (166 atoms): 128 to 1,080 s each on 16 vCPUs (AMD EPYC, Intel Xeon).", "HSE06 single point, 4 runs (166 atoms): 468 to 737 s each on 16 vCPUs (AMD EPYC, Intel Xeon)."]}